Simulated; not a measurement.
{"formula": "Sc2Pd4InSn", "space_group": "R-3m", "property": "Bader charges", "method": {"name": "r²SCAN, with Bader's analysis of the density", "program": "our DFT code", "known_error": "In our tests on over 100 crystals, our DFT code's and VASP's mean charges of an element differed by 0.01 e in the median, and by about 0.3 e at most, in perchlorates, where our DFT code's match a calculation with all the electrons."}, "notes": ["A Bader charge is not an oxidation state: in a salt it's usually smaller, and in an alloy it also counts how the atoms share the space.", "Our own script averages the atoms' charges, and gives any maximum of the density on a bond between two like atoms of a non-metal or metalloid to those atoms.", "Electrons between the atoms, as in an electride, count as an atom's unless the density has a maximum there.", "The values leave out spin–orbit coupling."], "structure": {"cell": {"a": 4.619, "c": 22.645}, "sites": [["Sc", "6c", 0, 0, 0.2505], ["Pd", "6c", 0, 0, 0.1252], ["Pd", "6c", 0, 0, 0.3754], ["In", "3a", 0, 0, 0], ["Sn", "3b", 0, 0, 0.5]], "relaxed_in": "r²SCAN", "starting_structure": "a calculated one from the Alexandria database"}, "values": {"mean_charges_e": {"Sc": 1.63, "Pd": -0.95, "In": 0.31, "Sn": 0.2}, "mean_basin_volumes_Å3": {"Sc": 10.5, "Pd": 20.4, "In": 17.8, "Sn": 19.3}}, "ground_state": {"method": "r²SCAN", "program": "our DFT code", "energy_above_hull_meV_per_atom": 0, "magnetic_order": "none"}, "run_times": {"this_property": ["Our DFT code, r²SCAN single point with Bader charges (8 atoms, 784 k-points): 23 s on 4 vCPUs (AMD EPYC)."]}}